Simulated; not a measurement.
{"formula": "C16H18ClNO2S", "space_group": "P-1", "property": "orbital make-up of the electronic states", "method": {"name": "r²SCAN+rVV10, with Löwdin's projections of the states", "program": "our DFT code", "known_error": "In our tests on 61 crystals, our DFT code and VASP agreed within 0.05 eV on a centre and 1 point on a share nine times in ten, but another choice of orbitals often changes a share by 10 to 60% of itself, and typically moves a centre by 0.1 eV, or by 0.3 for an early metal's d and 0.7 for a metal's p."}, "notes": ["Our DFT code projects the states on free atoms' orbitals, made orthogonal by Löwdin's method, and our own script averages over energy, so counts and shares are approximate.", "A shell's centre is the mean energy of the middle 80% of its filled states, over all its element's atoms, and its marks are the means around their 10% and 90% points. Its count includes its share of the bonds, so a formally empty shell has one too.", "Energies are from the valence-band top, and states are counted down to −12 eV. A shell may have gaps between its marks, so its centre is a mean and needn't be a level. Weight in a distant band can pull a mark far out, and the centre too.", "The shares of the highest filled and the lowest empty state are means over any states that are degenerate with them. Those within 0.3 eV can differ, since a flatter band nearby can outweigh that state.", "The rest of the states lies in shells that aren't named, such as most elements' outer s, or in no orbital, as between the atoms.", "The remaining notes are on the crystal's structure and ground state.", "In a crystal of molecules, the gap in r²SCAN+rVV10 was typically 35 to 45% narrower than by G₀W₀ in our tests."], "caution": "Some of these results are doubtful; see the notes after them.", "values": {"filled_shells": {"C 2p": {"electrons_per_atom": 2.8, "centre_eV": -4.7, "lower_mark_eV": -8.9, "upper_mark_eV": -1.3}, "H 1s": {"electrons_per_atom": 0.7, "centre_eV": -5.54, "lower_mark_eV": -9.7, "upper_mark_eV": -2.9}, "O 2p": {"electrons_per_atom": 4.7, "centre_eV": -2.97, "lower_mark_eV": -6.4, "upper_mark_eV": -0.5}, "N 2p": {"electrons_per_atom": 3.8, "centre_eV": -5.26, "lower_mark_eV": -10.2, "upper_mark_eV": -0.6}, "S 3p": {"electrons_per_atom": 2.7, "centre_eV": -4.93, "lower_mark_eV": -8.3, "upper_mark_eV": -0.6}, "Cl 3p": {"electrons_per_atom": 5.1, "centre_eV": -2.98, "lower_mark_eV": -6.0, "upper_mark_eV": -1.7}}, "shares_within_0.3_eV_of_the_valence_band_top_percent": {"O 2p": 42, "C 2p": 24, "S 3p": 19, "Cl 3p": 3, "N 2p": 1, "H 1s": 1, "the rest": 10}, "shares_within_0.3_eV_of_the_conduction_band_bottom_percent": {"C 2p": 72, "S 3p": 8, "O 2p": 4, "Cl 3p": 2, "H 1s": 1, "N 2p": 1, "the rest": 12}, "shares_of_the_highest_filled_state_percent": {"O 2p": 42, "C 2p": 22, "S 3p": 20, "Cl 3p": 4, "N 2p": 2, "H 1s": 1, "the rest": 10}, "shares_of_the_lowest_empty_state_percent": {"C 2p": 69, "S 3p": 11, "O 2p": 5, "H 1s": 2, "Cl 3p": 1, "N 2p": 1, "the rest": 12}}, "structure": {"cell": {"a": 8.28, "b": 9.883, "c": 10.211, "alpha": 114.67, "beta": 92.41, "gamma": 97.94}, "sites": [["C", "2i", 0.0004, 0.1403, 0.2077], ["C", "2i", 0.0158, 0.4249, 0.7675], ["C", "2i", 0.0365, 0.6924, 0.1754], ["C", "2i", 0.0979, 0.8234, 0.875], ["C", "2i", 0.0918, 0.8609, 0.6673], ["C", "2i", 0.1664, 0.1493, 0.8306], ["C", "2i", 0.1921, 0.7344, 0.6443], ["C", "2i", 0.2304, 0.0047, 0.74], ["C", "2i", 0.256, 0.7981, 0.8062], ["C", "2i", 0.3433, 0.958, 0.8332], ["C", "2i", 0.3709, 0.3049, 0.5889], ["C", "2i", 0.413, 0.5529, 0.1574], ["C", "2i", 0.4121, 0.2251, 0.6663], ["C", "2i", 0.438, 0.4572, 0.6403], ["C", "2i", 0.4527, 0.4719, 0.234], ["C", "2i", 0.4804, 0.7046, 0.2065], ["H", "2i", -0.004, 0.1001, 0.6591], ["H", "2i", -0.0057, 0.3741, 0.6492], ["H", "2i", 0.0196, 0.8571, 0.574], ["H", "2i", 0.0547, 0.4832, 0.1906], ["H", "2i", 0.0062, 0.644, 0.0582], ["H", "2i", 0.0764, 0.8231, 0.9785], ["H", "2i", 0.1145, 0.6235, 0.6053], ["H", "2i", 0.1182, 0.105, 0.1853], ["H", "2i", 0.1463, 0.4717, 0.7989], ["H", "2i", 0.1687, 0.7318, 0.2006], ["H", "2i", 0.2891, 0.7306, 0.5739], ["H", "2i", 0.334, 0.7361, 0.8403], ["H", "2i", 0.2865, 0.2478, 0.4906], ["H", "2i", 0.3585, 0.0401, 0.9459], ["H", "2i", 0.3302, 0.4956, 0.0582], ["H", "2i", 0.3982, 0.3538, 0.1938], ["H", "2i", 0.4042, 0.5202, 0.5816], ["H", "2i", 0.451, 0.7663, 0.1452], ["O", "2i", 0.1943, 0.0058, 0.4754], ["O", "2i", 0.2259, 0.2324, 0.956], ["N", "2i", 0.0423, 0.1758, 0.7611], ["S", "2i", 0.3316, 0.026, 0.5855], ["Cl", "2i", 0.4477, 0.0513, 0.2165]], "relaxed_in": "r²SCAN+rVV10", "starting_structure": "a measured one from the Crystallography Open Database"}, "ground_state": {"method": "r²SCAN+rVV10", "program": "our DFT code", "energy_above_hull_meV_per_atom": 233, "magnetic_order": "none"}, "notes_on_the_results": {"notes": ["What a shell has below the lowest energy that is counted, as in the 2s bands of N, O and F, is left out, so its count can be short. That limit may run through a band here, so the marks and centres of N 2p may depend on it."]}, "run_times": {"this_property": ["Our DFT code, r²SCAN+rVV10 single point with density of states (78 atoms, 3×3×3 k-mesh, 294-point k-mesh for the density of states): 3.6 min on 16 vCPUs (AMD EPYC)."]}}